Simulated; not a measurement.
{"series": "TiCl4* + H* → TiCl3* + HCl* on C54-TiSi₂(111)", "what_changes": "the layer that covers the face", "about": "These values are gathered from the members' own records, and the series may have further members that aren't given here. A pair of members is compared in the methods that have both. The methods disagree on it if two put it in opposite orders, each by more than any stated margin, and it's otherwise too close to tell if one is within that margin. Signs are counted likewise. A percentage is null where the mean size is within the margin. Agreement between methods doesn't show that they're right.", "quantities": [{"quantity": "the top above the reactants, in eV", "methods_and_checks": ["Plane-wave PAW DFT. rev-vdW-DF2 made the structures and vibrations, from starts that learned potentials proposed, and r²SCAN+rVV10, optB88-vdW and RPBE are single points on those structures. optB88-vdW is close kin to rev-vdW-DF2, so their agreement shows little. RPBE has no dispersion, so it binds large fragments too weakly, to the slab and to each other. A star marks what is adsorbed. Energies are electronic, with no zero-point energy unless they say so. PET-MAD ran with D3 dispersion. A covered cell keeps its whole layer, and no barrier to getting through that is counted. Against 15 barriers of small molecules on Ru, Rh, Ir and NiAl, derived from measurements (three are those of functionals that match molecular beams, one of them RPBE), the mean absolute error was 0.41 eV (46% of the mean size) in rev-vdW-DF2, 0.50 (55%) in r²SCAN+rVV10, 0.35 (39%) in optB88-vdW and 0.16 (18%) in RPBE. On average rev-vdW-DF2 put the 7 from the gas 0.56 eV (77%) too low, the 5 splittings on the surface 0.29 eV (31%) too low and the 3 recombinations 0.28 eV (22%) too high. In rev-vdW-DF2, 29 differences between them of over 0.2 eV (0.87 on average) were 58% off, and 86% had the right sign. So rev-vdW-DF2 missed our pass mark (0.2 eV and 25%, with differences under 50% off and 85% right in sign). RPBE met it. Trends between faces are barely tested. No measured case had a halogen, a precursor or a large ligand, or was on Mo or a silicide. That check is of clean faces. Among spectators only two values were checked, water's binding among O on Ru and CO's barrier to burning among O on Rh (with 0.44 of a layer, against the measured 0.5), and the mean absolute error was 0.18 eV (20% of the mean size) in rev-vdW-DF2, 0.33 (37%) in r²SCAN+rVV10, 0.18 (21%) in optB88-vdW and 0.27 (30%) in RPBE. These are too few for a pass."], "members": [{"member": "none", "rev-vdW-DF2": 1.26, "r²SCAN+rVV10": 1.29, "optB88-vdW": 1.26, "RPBE": 0.98}, {"member": "H*, 24 in the cell, or 17.6 a nm²", "note": "Its own record lists doubts. ", "rev-vdW-DF2": 1.92, "r²SCAN+rVV10": 2.09, "optB88-vdW": 2.0, "RPBE": 2.09}], "agreement": {"margin": 0.05, "all methods but RPBE": {"on_each_member's_sign": {"agree": 2, "disagree": 0}, "on_each_pair's_order": {"agree": 1, "disagree": 0}}, "all methods": {"on_each_member's_sign": {"agree": 2, "disagree": 0}, "on_each_pair's_order": {"agree": 1, "disagree": 0}}, "r²SCAN+rVV10 against rev-vdW-DF2": {"on_each_member's_sign": {"agree": 2, "disagree": 0}, "on_each_pair's_order": {"agree": 1, "disagree": 0}, "mean_difference": 0.1, "mean_absolute_difference_as_percent_of_the_mean_size": 6.3, "mean_absolute_difference_in_changes_between_members_as_percent_of_their_mean_size": 21.2}, "optB88-vdW against rev-vdW-DF2": {"on_each_member's_sign": {"agree": 2, "disagree": 0}, "on_each_pair's_order": {"agree": 1, "disagree": 0}, "mean_difference": 0.04, "mean_absolute_difference_as_percent_of_the_mean_size": 2.5, "mean_absolute_difference_in_changes_between_members_as_percent_of_their_mean_size": 12.1}, "RPBE against rev-vdW-DF2": {"on_each_member's_sign": {"agree": 2, "disagree": 0}, "on_each_pair's_order": {"agree": 1, "disagree": 0}, "mean_difference": -0.055, "mean_absolute_difference_as_percent_of_the_mean_size": 14.2, "mean_absolute_difference_in_changes_between_members_as_percent_of_their_mean_size": 68.2}}}]}